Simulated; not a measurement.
{"formula": "Ca5Sn3H", "space_group": "I4/mcm", "property": "magnetic ground state among collinear orders", "method": {"name": "r²SCAN", "program": "dft", "known_error": "On metals with no moment on V to Ni or in an f shell in our tests, it told rightly whether a magnet has a net moment or is an antiferromagnet in 4 of 7, gave moments to 7 of 18 that have no magnetic order, and made weak magnets' moments several times too large. Its competing phases and elements may have used one too. Put on one zero, their energies agreed within 0.13 meV per atom in nine of ten, but about one magnetic run in fifty ended in another state."}, "notes": ["The moments are spins alone, and a site's is that within a sphere whose radius is about 0.4 of its atom's shortest bond.", "A label such as Ca1 counts that element's sites, in the structure's order.", "The values with spin–orbit coupling rest on a further run, with no atom moved and the spins started along c. All the others leave it out."], "caution": "Some of these results are doubtful; see the notes after them.", "structure": {"cell": {"a": 8.163, "c": 14.96}, "sites": [["Ca", "4c", 0, 0, 0], ["Ca", "16l", 0.1617, 0.6617, 0.1517], ["Sn", "4a", 0, 0, 0.25], ["Sn", "8h", 0.3742, 0.8742, 0], ["H", "4b", 0, 0.5, 0.25]], "relaxed_in": "r²SCAN", "starting_structure": "a calculated one from the Materials Project"}, "values": {"magnetic_order": "ferromagnetic", "kind_of_order_is_decided_in_this_method": false, "net_moment_μB_per_formula_unit": 0.6, "magnetisation_T": 0.028, "site_moments_μB": {"Ca1": 0.05, "Sn1": 0.07, "Sn2": 0.06}, "spin_polarisation_at_fermi_level_percent": -17, "with_spin_orbit": {"net_spin_moment_μB_per_formula_unit": 0.59}, "without_it_on_the_same_k_points": {"net_spin_moment_μB_per_formula_unit": 0.78}, "list_of_orders": [{"order": "parallel spins", "energy_meV_per_magnetic_atom": 0}, {"order": "no moments", "energy_meV_per_magnetic_atom": 1.3}]}, "ground_state": {"method": "r²SCAN", "program": "dft", "energy_above_hull_meV_per_atom": 0}, "notes_on_the_results": {"notes": ["By their coarse meshes of k-points, the list's energies can be several meV off.", "The polarisation is averaged over about 0.1 eV, and is negative since it favours the minority spin.", "The magnetic order is undecided, since the lowest states are too close to rank with confidence. One of them has no moments, and the values are for another. DFT often gives a metal weak moments that the real one lacks, so this one's may not be real.", "This is the lowest state found from seven collinear starts. The list's distances and energies, per magnetic atom, are from rougher runs with fewer k-points, on the structure relaxed from parallel spins. With the two compared states relaxed and with the full k-points, the best other state lies 0.8 meV per magnetic atom higher. The atoms that count as magnetic here are 1/5 of the Ca and all of the Sn.", "It isn't a half-metal: the majority spin has a gap of 0.65 eV, but the Fermi level lies 0.17 eV below it."]}}